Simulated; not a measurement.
{"formula": "HgIn2Te4", "space_group": "I-4", "property": "relaxed structure and ground state", "method": {"name": "r²SCANh", "program": "dft", "in_general": "The crystal is relaxed with density functional theory in a plane-wave PAW code, using r²SCANh, a hybrid of r²SCAN with a tenth of exact exchange, with spin. DFT starts from a learned potential's guess (PET-MAD or PET-OMat) where that lies near the starting structure, and from the starting structure too where the guess goes far. A few collinear magnetic orders are tried wherever a moment survives, and the relaxation keeps the starting symmetry unless such an order lowers it. All this is at 0 K, for perfectly ordered crystals, without zero-point energy, spin–orbit coupling, a Hubbard U or long-range dispersion forces. Here r²SCAN relaxes each crystal first and searches its magnetic orders. r²SCANh then relaxes it again on a coarser k-mesh, and its energy is corrected to the usual mesh by the change that r²SCAN shows between the two. That leaves an error of about 2 meV per atom in an insulator, and up to 20 in a metal. Where both functionals give a crystal no moments and a gap of over 0.15 eV, and r²SCAN shows that the coarser mesh displaces its structure, that is corrected in the same way.", "caveats": ["Spin–orbit coupling, which is left out, may narrow this gap. In our tests on 257 tellurides, pooled over methods from PBE and r²SCAN to hybrids and G₀W₀, it took 0.2 eV off the gap in the median, and up to 0.6.", "Two orderings of Hg and In have been reported. This is the one in I-4, and the one in I-42m is calculated apart."]}, "structure": {"cell": {"a": 6.344, "c": 12.535}, "sites": [["Hg", "2a", 0, 0, 0], ["In", "2b", 0, 0, 0.5], ["In", "2c", 0, 0.5, 0.25], ["Te", "8g", 0.2268, 0.2676, 0.6364]], "relaxed_in": "r²SCANh", "starting_structure": "a measured one from the Crystallography Open Database", "before_relaxation": {"space_group": "I-4", "cell": {"a": 6.186, "c": 12.37}, "sites": [["Hg", "2a", 0, 0, 0], ["In", "2b", 0, 0, 0.5], ["In", "2c", 0, 0.5, 0.25], ["Te", "8g", 0.23, 0.27, 0.635]]}}, "values": {"volume_Å3_per_atom": 36.04, "density_g_per_cm3": 6.19, "formation_energy_eV_per_atom": -0.45, "band_gap_eV": 1.44, "least_direct_gap_eV": 1.44, "magnetic_order": "none"}, "measured": ["Measured at an unlisted temperature: a = 6.186 Å and c = 12.370 Å (Hahn et al., Zeitschrift für anorganische und allgemeine Chemie 279, 241, 1955; COD 1537380). The relaxed volume is 6.6% larger. In the measured cell, the relaxed fractional coordinates put every atom within 0.03 Å of its measured place."], "notes_on_the_results": {"notes": ["Relaxed HgIn₂Te₄: space group I-4, 7 atoms in the primitive cell, 36.04 Å³ per atom, 6.19 g/cm³", "Neighbours: Hg has 4 Te at 2.85 Å [HgTe₄ tetrahedron]. In1 has 4 Te at 2.81 Å [InTe₄ tetrahedron, angles 105 to 112°]. In2 has 4 Te at 2.81 Å [InTe₄ tetrahedron, angles 105 to 119°]. Te has 2 In at 2.81 Å and 1 Hg at 2.85 Å.", "Formation energy: −0.450 eV per atom, from bcc Hg (space group Im-3m; r²SCANh puts this form 12 meV per atom lower than α-Hg), tetragonal In (space group I4/mmm) and trigonal Te (space group P3_121).", "Magnetism: no moments.", "r²SCAN had relaxed the crystal to 36.26 Å³ per atom.", "Band gap (r²SCANh): 1.44 eV, direct, at Γ. Spin–orbit coupling, which is left out, may narrow this gap. In our tests on 257 tellurides, pooled over methods from PBE and r²SCAN to hybrids and G₀W₀, it took 0.2 eV off the gap in the median, and up to 0.6. On this structure r²SCAN's gap is 1.00 eV, and direct."]}, "run_times": {"this_calculation": ["r²SCAN single point, 4 runs (7 atoms): from 8 s (32 k-points) to 20 s (6×6×6 k-mesh) on 4 vCPUs, summing to 68 s.", "r²SCAN relaxation, 2 runs (7 atoms): 13 s (144 k-points, 2 steps) and 25 s (75 k-points, 6 steps) on 4 vCPUs.", "r²SCANh relaxation (7 atoms, 32 k-points, 4 steps): 53 s on 16 vCPUs (AMD EPYC).", "r²SCAN single point with band energies, 2 runs (7 atoms, 36 k-points): 8 s (bands at 3 k-points) and 25 s (bands at 49 k-points) on 4 vCPUs (AMD EPYC).", "r²SCANh single point with band energies (7 atoms, 75 k-points, bands at 4 k-points): 58 s on 16 vCPUs (AMD EPYC).", "Together these used 39 vCPU-minutes."]}}